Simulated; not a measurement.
{"formula": "La2MgPdO6", "space_group": "P2_1/c", "property": "Seebeck coefficient against doping and temperature", "of": {"carriers": "holes"}, "method": {"name": "Boltzmann equation at a constant relaxation time, on r²SCAN's bands with spin–orbit coupling", "program": "The DFT code and BoltzTraP2 26.3.1", "known_error": "In our only tests with gaps over 1 eV in r²SCAN, on three oxides and TiCoSb, whose gaps reach 2.2 eV, it fell short of all 14 measured coefficients, typically by a third."}, "notes": ["BoltzTraP2 interpolated the bands from 147 k-points that symmetry leaves distinct, and misses further points near the edges by about 2 meV.", "Each mass is that of one parabolic band with as many holes and the same conductivity or Seebeck coefficient.", "The values without an axis are for grains of all orientations side by side. In so low a symmetry the axes are the conductivity's principal ones, which are found anew at each doping and temperature.", "While one sign of carrier conducts, the coefficient depends on how the relaxation time changes with energy, and not on its length. The second set of values has scattering in proportion to the density of states, which in doped crystals missed measurements by more, nearly always falling short, and sometimes had the wrong sign.", "Doping only moves the Fermi level in the static crystal's bands, which is crude at 10²¹ per cm³. Phonon drag and polarons are left out, and whether the crystal can be so doped or so heated isn't calculated.", "The remaining notes are on the crystal's structure and ground state.", "In our tests on compounds of Rh, Ir, Pd, Pt or Au with oxygen or a halogen, the gap in r²SCAN was typically 30 to 50% narrower than HSE06's, which may itself be too wide."], "caution": "Some of these results are doubtful; see the notes after them.", "structure": {"cell": {"a": 5.579, "b": 5.611, "c": 9.656, "beta": 125.22}, "sites": [["La", "4e", 0.2581, 0.0384, 0.7499], ["Mg", "2a", 0, 0, 0], ["Pd", "2d", 0.5, 0, 0.5], ["O", "4e", 0.1731, 0.017, 0.253], ["O", "4e", 0.2588, 0.71, 0.0429], ["O", "4e", 0.3346, 0.2156, 0.0433]], "relaxed_in": "r²SCAN", "starting_structure": "a calculated one from the Alexandria database"}, "values": {"net_doping_per_cm3": [1e+18, 1e+19, 1e+20, 1e+21], "seebeck_coefficient_microvolt_per_K": {"300 K": [680, 482, 292, 133], "600 K": [779, 580, 383, 192], "900 K": [822, 623, 425, 229]}, "seebeck_coefficient_with_scattering_by_density_of_states_microvolt_per_K": {"300 K": [582, 384, 196, 51], "600 K": [698, 500, 303, 122], "900 K": [760, 562, 364, 173]}, "seebeck_coefficient_by_axis_microvolt_per_K": {"best conducting": {"300 K": [662, 464, 272, 143], "600 K": [789, 591, 393, 199], "900 K": [826, 627, 429, 231]}, "second": {"300 K": [701, 503, 312, 114], "600 K": [761, 562, 365, 176], "900 K": [811, 612, 414, 220]}, "third": {"300 K": [678, 481, 292, 142], "600 K": [785, 587, 390, 200], "900 K": [828, 630, 432, 235]}}, "conductivity_over_relaxation_time_1e18_per_ohm_m_s": {"300 K": [0.0077, 0.077, 0.75, 6.6], "600 K": [0.0051, 0.051, 0.51, 4.5], "900 K": [0.0036, 0.036, 0.36, 3.3]}, "conductivity_over_relaxation_time_by_axis_1e18_per_ohm_m_s": {"best conducting": {"300 K": [0.009, 0.09, 0.87, 8.1], "600 K": [0.0063, 0.063, 0.62, 5.7], "900 K": [0.0046, 0.045, 0.45, 4.2]}, "second": {"300 K": [0.0082, 0.082, 0.82, 6.7], "600 K": [0.0051, 0.051, 0.5, 4.3], "900 K": [0.0034, 0.034, 0.33, 3.0]}, "third": {"300 K": [0.0058, 0.058, 0.56, 4.9], "600 K": [0.004, 0.04, 0.4, 3.6], "900 K": [0.0029, 0.029, 0.29, 2.7]}}, "fermi_level_below_the_valence_band_top_eV": {"300 K": [-0.13, -0.07, -0.01, 0.07], "600 K": [-0.34, -0.23, -0.11, 0.03], "900 K": [-0.58, -0.4, -0.22, -0.04]}, "conductivity_mass_in_electron_masses": {"300 K": [3.7, 3.7, 3.8, 4.3], "600 K": [5.5, 5.5, 5.5, 6.2], "900 K": [7.8, 7.8, 7.9, 8.6]}, "seebeck_mass_in_electron_masses": {"300 K": [4.2, 4.3, 4.4, 5.2], "600 K": [4.6, 4.6, 4.6, 4.5], "900 K": [4.2, 4.2, 4.2, 4.1]}, "highest_power_factor_over_relaxation_time_1e10_W_per_m_K2_s": {"300 K": 12, "600 K": 17, "900 K": 17}, "doping_at_that_power_factor_per_cm3": {"300 K": 9e+20, "600 K": 1e+21, "900 K": 1e+21}, "seebeck_coefficient_at_that_power_factor_microvolt_per_K": {"300 K": 138, "600 K": 192, "900 K": 229}, "gap_of_these_bands_eV": 2.05}, "ground_state": {"method": "r²SCAN", "program": "dft", "energy_above_hull_meV_per_atom": 0, "magnetic_order": "none"}, "notes_on_the_results": {"notes": ["The bands have a gap of 2.05 eV, against a gap of 2.09 eV without spin–orbit coupling. r²SCAN puts empty f bands too low and filled ones too high, so these results would be unreliable if the narrow f bands of La lay near a band edge, which this calculation doesn't tell.", "Within 0.3 eV of their top, the valence bands have maxima at the zone-boundary point k = (0.5, 0.5, −0.5) (one valley), at the zone-boundary point k = (0.5, 0.5, −0.5) (one valley, 0.08 eV lower), at the zone-boundary point k = (0.5, 0, 0) (one valley, 0.10 eV lower), at Γ (one valley, 0.12 eV lower) and further off at other points. Here k is in the reciprocal axes of the conventional cell. Valleys with a barrier of under 15 meV between them count as one.", "The highest power factor is sought among the dopings of 10¹⁷ to 10²¹ per cm³ that give the coefficient the carriers' own sign, and leave the Fermi level within 0.5 eV of the gap. At 600 and 900 K it is still rising at one of those limits."]}, "run_times": {"this_property": ["r²SCAN+SOC single point with band energies, 2 runs (20 atoms, 36 k-points): 20 s (bands at 48 k-points) and 48 s (bands at 131 k-points) on 16 vCPUs (AMD EPYC).", "BoltzTraP2, band interpolation and Boltzmann transport (20 atoms, 15 bands, 147 irreducible k-points): 5 s on 4 vCPUs (AMD EPYC).", "BoltzTraP2, band interpolation and search for valleys (20 atoms, 15 bands, 147 irreducible k-points): 2 s on 4 vCPUs (AMD EPYC).", "Together these used 19 vCPU-minutes."]}}